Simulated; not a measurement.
{"formula": "Ba3(BO3)2", "space_group": "R-3c", "property": "surface energy and band edges", "of": {"face": "(1 0 -1 1)", "termination": "O, with BaBO at 0.96 Å beneath it as cut"}, "method": {"name": "r²SCAN on a slab, with HSE06 for the band edges that are marked so", "program": "dft", "known_error": "In our tests on ten faces, ionisation energies were on average 0.4 eV off in HSE06 and 0.8 in r²SCAN, and up to 1.1 and 1.7 too low (MgO), and seven faces' affinities 0.3 and 0.4 eV off on average, and up to 0.9 and 1.2; the surface energy is untested."}, "notes": ["The band edges are the crystal's own, and leave out the face's states in the gap.", "The cut isn't flat, but goes round some atoms.", "The cut breaks 23.9 Ba–O (2.67 to 3.16 Å) bonds per nm², for the two new faces together.", "The slab is bare and stoichiometric. A learned potential (PET-OMat) chose its cut and starting positions, from which r²SCAN relaxed it, with its middle held. A reconstruction may have been missed.", "The remaining notes are on the crystal's structure and ground state.", "The gap in r²SCAN is typically 20 to 30% too narrow, by our tests."], "caution": "Some of these results are doubtful; see the notes after them.", "structure": {"cell": {"a": 9.518, "c": 13.515}, "sites": [["Ba", "18e", 0.3487, 0, 0.25], ["B", "12c", 0, 0, 0.114], ["O", "36f", 0.0059, 0.1491, 0.3864]], "relaxed_in": "r²SCAN", "starting_structure": "a calculated one from the Materials Project", "slab": {"atoms": 66, "thickness_A": 21.1, "surface_cell": {"a": 7.11, "b": 7.11, "gamma": 95.9}}}, "values": {"surface_energy_J_per_m2": 0.85, "ionisation_energy_eV": 4.08, "electron_affinity_eV": -0.85, "ionisation_energy_hse06_eV": 4.84, "electron_affinity_hse06_eV": -1.19, "filled_surface_states_above_valence_top_eV": 0.44, "tensile_surface_stress_averaged_over_directions_N_per_m": -1.0, "outer_atoms_move_out_from_slab_middle_A": {"O": -1.72}}, "ground_state": {"method": "r²SCAN", "program": "dft", "energy_above_hull_meV_per_atom": 7, "magnetic_order": "none"}, "notes_on_the_results": {"notes": ["Relaxing moves O atoms by up to 1.9 Å, so the values are of a face that has rearranged, and may no longer end as it was cut.", "The slab's lowest empty level lies 1.4 eV below the crystal's conduction band. It isn't counted as a state of the face, since it is bound by under 0.7 eV, if at all, and so probably spreads into the vacuum.", "The surface stress isn't converged with thickness: a thinner slab gives -0.5 N/m.", "The remaining notes are on the crystal's structure and ground state.", "The crystal lies 7 meV per atom above another structure of this formula, one from our own calculations in space group C2/c."]}, "run_times": {"this_property": ["The learned potential PET-OMat, first guess at the structure, which DFT may not use (22 atoms): 9 s on 4 vCPUs (Intel Xeon).", "The learned potential PET-OMat, screening and relaxations of candidate slabs, 3 runs (at most 128 atoms): from 2.5 min (1 face) to 10 min (12 faces) on 16 vCPUs (AMD EPYC), summing to 15 min.", "r²SCAN relaxation in a fixed cell, 6 runs (cell with vacuum): from 23 s (66 atoms, 4 k-points, 7 steps) to 50 s (110 atoms, 4 k-points, 8 steps) on 16 vCPUs (AMD EPYC), summing to 3.4 min.", "r²SCAN single point, 8 runs (cell with vacuum): from 10 s (44 atoms, 4 k-points) to 35 s (110 atoms, 9 k-points) on 16 vCPUs (AMD EPYC), summing to 2.6 min.", "r²SCAN single point, 4 runs: from 12 s (22 atoms, 54 k-points) to 27 s (44 atoms, 4 k-points, cell with vacuum) on 4 vCPUs (AMD EPYC), summing to 66 s.", "r²SCAN single point with band energies, 3 runs (9 k-points, cell with vacuum): from 50 s (66 atoms, bands at 14 k-points) to 51 s (66 atoms, bands at 20 k-points) on 16 vCPUs, summing to 2.5 min.", "r²SCAN single point with band energies (22 atoms, 3×3×3 k-mesh, bands at 1 k-point): 11 s on 4 vCPUs (AMD EPYC).", "HSE06 single point with band energies (22 atoms, 3×3×3 k-mesh, bands at 3 k-points): 27 s on 16 vCPUs (AMD EPYC).", "HSE06 single point, 3 runs (4 k-points, cell with vacuum): from 37 s to 52 s (both of those: 44 atoms) on 16 vCPUs (AMD EPYC), summing to 2.3 min.", "Together these used 7.2 vCPU-hours.", "These runs were for 3 cuts of its faces together."]}}